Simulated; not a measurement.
{"formula": "Y2AgAu3Zn4", "space_group": "P-4m2", "property": "Mössbauer parameters", "of": {"nucleus": "197Au"}, "method": {"name": "r²SCAN", "program": "dft", "known_error": "Those of linear gold(I) were 11 to 38% too small, and those of square-planar gold(III) up to 1.9 mm/s off, most of all where the measured one is near zero."}, "notes": ["Spin–orbit coupling is left out, which can move the gradients at and beside Au. In our tests it moved some heavy elements' by next to nothing, and Bi's in Bi₂Se₃ by over half.", "The line was fitted to shifts from −1.47 to +2.45 mm/s, so one outside that range may be further off."], "caution": "Some of these results are doubtful; see the notes after them.", "structure": {"cell": {"a": 4.075, "c": 11.581}, "sites": [["Y", "2g", 0, 0.5, 0.2553], ["Ag", "1a", 0, 0, 0], ["Au", "1b", 0.5, 0.5, 0], ["Au", "2g", 0, 0.5, 0.6442], ["Zn", "1c", 0.5, 0.5, 0.5], ["Zn", "1d", 0, 0, 0.5], ["Zn", "2g", 0, 0.5, 0.8612]], "relaxed_in": "r²SCAN", "starting_structure": "a calculated one from the Alexandria database"}, "values": {"sites": {"Au1": {"isomer_shift_mm_per_s": null, "quadrupole_splitting_mm_per_s": -0.9, "Vzz_1e21_V_per_m2": -8.5, "asymmetry": 0, "Vzz_axis": "along c"}, "Au2": {"isomer_shift_mm_per_s": null, "quadrupole_splitting_mm_per_s": -1.01, "Vzz_1e21_V_per_m2": -9.55, "asymmetry": 0.04, "Vzz_axis": "along c (towards a neighbouring Zn)"}}}, "ground_state": {"method": "r²SCAN", "program": "dft", "energy_above_hull_meV_per_atom": 45, "magnetic_order": "none"}, "notes_on_the_results": {"notes": ["The parameters are for atoms at rest. Velocities are for the γ ray of 77.3 keV. The splitting has the sign of eQVzz, for the ground level's tabulated quadrupole moment Q of +547 mb (Stone, IAEA, INDC(NDS)-0833, 2021). A site's number counts its element's sites in the structure's order.", "At Au1 the isomer shift comes out as +3.39 mm/s.", "At Au1, a coarser mesh of k-points changes the quadrupole splitting by 0.06 mm/s.", "At Au2 the isomer shift comes out as +5.27 mm/s.", "By Löwdin's projections in the DFT code, Au1's d orbitals hold 9.75 electrons, and dxy + dx²−y² − (dxz + dyz)/2 − dz² is +0.01, with z along the axis of Vzz; Au2's d orbitals hold 9.68 electrons, and dxy + dx²−y² − (dxz + dyz)/2 − dz² is −0.01, with z along the axis of Vzz. These counts move charge from anions to cations, so they compare only between sites with like neighbours, and to about 0.03 electron. A positive imbalance makes Vzz more positive, but uneven p orbitals, which aren't counted, often outweigh it.", "The isomer shift is against a source in Pt, from the density at the nucleus by a straight line that is fitted to the measured shifts of 12 sites. It misses those by nearly a fifth of their range, so the shift isn't given as a value."]}, "run_times": {"this_property": ["r²SCAN single point with electric field gradients (10 atoms, 1,960 k-points): 81 s on 4 vCPUs (Intel Xeon).", "r²SCAN single point with electric field gradients on a coarser k-mesh as a check (10 atoms, 968 k-points): 32 s on 4 vCPUs (Intel Xeon).", "r²SCAN single point (10 atoms, 432 k-points): 38 s on 4 vCPUs (AMD EPYC).", "Together these used 10 vCPU-minutes."]}}